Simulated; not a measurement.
{"formula": "Cs2NpBr2Cl4", "space_group": "I4/mmm", "property": "orbital make-up of the electronic states", "method": {"name": "r²SCAN+U (U = 1 eV on Np), with Löwdin's projections of the states", "program": "dft", "known_error": "We haven't tested it with a U on an f shell, and without a U another choice of orbitals often changes a share by 10 to 60% of itself, and typically moves a centre by 0.1 eV, or by 0.3 for an early metal's d and 0.7 for a metal's p."}, "notes": ["The DFT code projects the states on free atoms' orbitals, made orthogonal by Löwdin's method, and our own script averages over energy, so counts and shares are approximate.", "A shell's centre is the mean energy of the middle 80% of its filled states, over all its element's atoms, and its marks are the means around their 10% and 90% points. Its count includes its share of the bonds, so a formally empty shell has one too.", "Energies are from the valence-band top, and states are counted down to −12 eV, or −17 for Cs 5p, Np 6d, Br 4p and Cl 3p. A shell may have gaps between its marks, so its centre is a mean and needn't be a level. Weight in a distant band can pull a mark far out, and the centre too.", "The U lowers the filled states of the shell that it acts on and raises the empty ones, so these figures depend on its size.", "In reality the 5f states of Np are much changed by spin–orbit coupling and by correlation, which are left out, so their figures are only a rough guide.", "The shares of the highest filled and the lowest empty state are means over any states that are degenerate with them. Those within 0.3 eV can differ, since a flatter band nearby can outweigh that state.", "The rest of the states lies in shells that aren't named, such as most elements' outer s, or in no orbital, as between the atoms. Most metals' empty p shells aren't projected on, so their neighbours' counts and shares take in part of that weight.", "The empty d shell of Cs isn't projected on, so the other atoms' shares take in part of that weight.", "The d shell of Np is wide enough to take in part of the neighbours' states, so its weight in the filled states can be too high.", "These states are calculated without spin–orbit coupling, which would split Br 4p and Cs 5p.", "The remaining notes are on the crystal's structure and ground state.", "The ground state's moments on neptunium are the spins alone, without the orbital moments that spin–orbit coupling brings. The real moments on neptunium, and their order, may be quite different, or they may vanish.", "With spin–orbit coupling a gap in r²SCAN+U is usually too narrow, so it needn't be nearer the real one than the gap without.", "r²SCAN+U can choose the wrong magnetic order, or give one to a crystal that really has none."], "caution": "The crystal's structure or ground state is in some doubt; see the notes after the results.", "structure": {"cell": {"a": 7.714, "c": 10.836}, "sites": [["Cs", "4d", 0, 0.5, 0.25], ["Np", "2a", 0, 0, 0], ["Br", "4e", 0, 0, 0.2561], ["Cl", "8h", 0.239, 0.239, 0]], "relaxed_in": "r²SCAN+U (U = 1 eV on Np)", "starting_structure": "a calculated one from the Alexandria database"}, "values": {"filled_shells": {"Cs 5p": {"electrons_per_atom": 6.0, "centre_eV": -6.48, "lower_mark_eV": -6.5, "upper_mark_eV": -6.4}, "Np 6d": {"electrons_per_atom": 2.2, "centre_eV": null, "lower_mark_eV": null, "upper_mark_eV": -1.7}, "Np 5f": {"electrons_per_atom": 3.8, "centre_eV": -0.68, "lower_mark_eV": -1.7, "upper_mark_eV": 0.0}, "Br 4p": {"electrons_per_atom": 5.4, "centre_eV": -1.0, "lower_mark_eV": -2.0, "upper_mark_eV": -0.3}, "Cl 3p": {"electrons_per_atom": 5.4, "centre_eV": -1.62, "lower_mark_eV": -2.5, "upper_mark_eV": -0.7}}, "shares_within_0.3_eV_of_the_valence_band_top_percent": {"Np 5f": 56, "Br 4p": 22, "Cl 3p": 21, "the rest": 1}, "shares_within_0.3_eV_of_the_conduction_band_bottom_percent": {"Np 5f": 84, "Cl 3p": 10, "Br 4p": 5, "the rest": 2}, "shares_of_the_highest_filled_state_percent": {"Np 5f": 53, "Br 4p": 30, "Cl 3p": 17, "the rest": 1}, "shares_of_the_lowest_empty_state_percent": {"Np 5f": 84, "Br 4p": 10, "Cl 3p": 4, "the rest": 2}}, "ground_state": {"method": "r²SCAN+U", "program": "dft", "energy_above_hull_meV_per_atom": 4, "magnetic_order": "antiferromagnetic", "kind_of_order_is_decided_in_this_method": false}, "notes_on_the_results": {"notes": ["Part of Np 6d lies far down, among the s bands, which pull its lower mark down to −13.8 eV, and can pull its centre too, which comes out at −4.14 eV, so neither is given as a value.", "The highest energy at which Cs 5p holds most of the states is −6.39 eV, and the next band begins 3.40 eV above that.", "The remaining notes are on the crystal's structure and ground state.", "The magnetic order is undecided, since the lowest states are too close to rank with confidence. The spins lie 7.7 Å or more apart and hardly couple, so they would be paramagnetic at all but the lowest temperatures.", "The gap depends on the order: in r²SCAN+U and on the same k-points, another state, with a net moment of 3.0 μB per formula unit, has a gap that is 0.14 eV narrower.", "The electrons with a U may settle in several states, and this is the lowest that a search found in this cell."]}, "run_times": {"this_property": ["r²SCAN+U single point with density of states (18 atoms, 48 k-points, 245-point k-mesh for the density of states, spin-polarised): 57 s on 16 vCPUs (Intel Xeon)."]}}